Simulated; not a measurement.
{"formula": "Rb2Hg(CN)4", "space_group": "Fd-3m", "property": "relaxed structure and formation energy", "method": {"name": "r²SCAN+rVV10", "program": "dft"}, "notes": ["A learned potential took the relaxation's first steps, and DFT finished it. No distortion of lower symmetry was looked for, except any that an order of spins or orbitals brings, so the crystal may be unstable against one.", "The values with spin–orbit coupling rest on a further run, with no atom moved. All the others leave it out.", "The hull is built from a list of measured and predicted phases of these elements, in the same method. Most of those were relaxed by a learned potential and then loosely by DFT, which in a few left the potential's cell as it was.", "The gap in r²SCAN+rVV10 is typically 20 to 30% too narrow, by our tests."], "values": {"formation_energy_eV_per_atom": 0.0, "energy_above_hull_meV_per_atom": 289, "cohesive_energy_eV_per_atom": 4.77, "band_gap_eV": 6.34, "gap_is_direct": false, "least_direct_gap_eV": 6.39, "density_g_per_cm3": 2.81, "volume_Å3_per_atom": 25.59, "magnetic_order": "none", "formation_energy_with_spin_orbit_eV_per_atom": -0.009, "band_gap_with_spin_orbit_eV": 6.31, "least_direct_gap_with_spin_orbit_eV": 6.35, "dimensions_of_bonding": 3, "is_polar": false, "nearest_neighbours_Å": {"C–N": 1.16, "Hg–C": 2.19, "Rb–N": 3.01}, "neighbours": {"Rb": "6 N at 3.01 Å [RbN₆ octahedron, angles 78 to 102°]", "Hg": "4 C at 2.19 Å [HgC₄ tetrahedron]", "C": "1 N at 1.16 Å and 1 Hg at 2.19 Å (N–C–Hg 180°)", "N": "1 C at 1.16 Å and 3 Rb at 3.01 Å"}, "lowest_mixture_of_other_formulas": [{"formula": "RbC2N3", "space_group": "P2_1/c", "share_of_atoms": 0.545, "formation_energy_eV_per_atom": -0.279, "structure_is_from": "the Materials Project"}, {"formula": "Rb2CN2", "space_group": "C2/m", "share_of_atoms": 0.227, "formation_energy_eV_per_atom": -0.605, "structure_is_from": "the Materials Project"}, {"formula": "C", "share_of_atoms": 0.136}, {"formula": "Hg", "share_of_atoms": 0.091}], "energy_above_that_mixture_meV_per_atom": 289}, "measured": ["Measured on Rb2Hg(CN)4 (α, R-3c): density 2.881 g/cm³.", "Measured on Rb2HgC4N4 (R-3c): volume 24.89 Å³/atom (diffraction)."], "structure": {"origin_choice": 2, "cell": {"a": 13.108}, "sites": [["Rb", "16c", 0, 0, 0], ["Hg", "8b", 0.375, 0.375, 0.375], ["C", "32e", 0.2785, 0.2785, 0.2785], ["N", "32e", 0.2274, 0.2274, 0.2274]], "relaxed_in": "r²SCAN+rVV10", "before_relaxation": {"source": "a calculated one from the Materials Cloud three-dimensional crystals database, as copied in the data set Massive Atomic Diversity", "space_group": "Fd-3m", "origin_choice": 2, "cell": {"a": 13.114}, "sites": [["Rb", "16c", 0, 0, 0], ["Hg", "8b", 0.375, 0.375, 0.375], ["C", "32e", 0.2798, 0.2798, 0.2798], ["N", "32e", 0.2283, 0.2283, 0.2283]]}}, "notes_on_the_results": {"notes": ["The formation energy is relative to bcc Rb, solid Hg, graphite and N₂ molecules.", "Another structure of this formula, one from the Materials Project in space group R-3c, lies 5 meV per atom below the crystal. That structure has a formation energy of −0.005 eV per atom and 23.0 Å³ per atom, and is listed with 44 atoms in its primitive cell. On its own mesh of k-points, that structure's gap is 6.0 eV in r²SCAN+rVV10. The Materials Project or the COD lists a sample in that space group.", "No moments survive from a start with parallel spins.", "The band gap is indirect, from X to Γ. The least direct gap lies at X."], "on_the_method": {"known_error": "On compounds with a large volume per atom in our tests, it missed measured formation enthalpies by 0.06 eV per atom and volumes by 1.7% on average. Its competing phases and elements may have used any of our builds. Put on one zero, their energies agreed within 0.13 meV per atom in nine of ten, but about one magnetic run in fifty ended in another state."}}, "run_times": {"relaxation_and_ground_state": ["The learned potential PET-MAD, first guess at the structure, which DFT may not use (22 atoms): 10 s on 4 vCPUs (Intel Xeon).", "r²SCAN+rVV10 single point, 3 runs (22 atoms): from 8 s (4×4×4 k-mesh) to 13 s (16 k-points, spin-polarised) on 4 vCPUs (AMD EPYC), summing to 29 s.", "r²SCAN+rVV10 relaxation (22 atoms, 16 k-points, 5 steps): 15 s on 4 vCPUs (AMD EPYC).", "r²SCAN+rVV10 single point with band energies, 3 runs (22 atoms, 16 k-points): from 7 s (bands at 22 k-points) to 10 s (bands at 18 k-points) on 16 vCPUs (AMD EPYC), summing to 24 s.", "r²SCAN+rVV10+SOC single point with band energies (22 atoms, 16 k-points, bands at 9 k-points): 14 s on 16 vCPUs (AMD EPYC).", "Together these used 14 vCPU-minutes."]}}